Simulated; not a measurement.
{"formula": "GdAuAl4Ge2", "space_group": "R-3m", "property": "magnetic ground state among collinear orders", "method": {"name": "r²SCAN", "program": "dft", "known_error": "On compounds whose moments are Gd's in our tests, it told rightly whether a magnet has a net moment or is an antiferromagnet in 74 of 88, and gave a net moment to 14 of the 68 antiferromagnets. Its competing phases and elements may have used one too. Put on one zero, their energies agreed within 0.13 meV per atom in nine of ten, but about one magnetic run in fifty ended in another state."}, "notes": ["The moments are spins alone, and a site's is that within a sphere whose radius is about 0.4 of its atom's shortest bond.", "The values with spin–orbit coupling rest on a further run, with no atom moved and the spins started along c. All the others leave it out.", "The polarisation is averaged over about 0.1 eV.", "r²SCAN can choose the wrong magnetic order in a metal."], "caution": "Some of these results are doubtful; see the notes after them.", "values": {"magnetic_order": "ferromagnetic", "kind_of_order_is_decided_in_this_method": false, "net_moment_μB_per_formula_unit": 7.14, "magnetisation_T": 0.52, "site_moments_μB": {"Gd": 7.07}, "spin_polarisation_at_fermi_level_percent": 6, "with_spin_orbit": {"sizes_of_spin_moments_μB": {"Gd": 7.06}, "net_spin_moment_μB_per_formula_unit": 7.17}, "without_it_on_the_same_k_points": {"sizes_of_spin_moments_μB": {"Gd": 7.09}, "net_spin_moment_μB_per_formula_unit": 7.2}, "list_of_orders": [{"order": "spins opposed in none of the Gd–Gd pairs at 4.21 Å, none at 7.30 Å and all at 10.66 Å", "energy_meV_per_magnetic_atom": -3.2}, {"order": "parallel spins", "energy_meV_per_magnetic_atom": 0}, {"order": "spins opposed in 2/3 of the Gd–Gd pairs at 4.21 Å, 1/3 at 7.30 Å and 2/3 at 10.66 Å", "energy_meV_per_magnetic_atom": 1.9}, {"order": "spins opposed in 2/3 of the Gd–Gd pairs at 4.21 Å, 2/3 at 7.30 Å and 1/3 at 10.66 Å", "energy_meV_per_magnetic_atom": 7.4}]}, "structure": {"cell": {"a": 4.212, "c": 31.13}, "sites": [["Gd", "3a", 0, 0, 0], ["Au", "3b", 0, 0, 0.5], ["Al", "6c", 0, 0, 0.1923], ["Al", "6c", 0, 0, 0.4172], ["Ge", "6c", 0, 0, 0.2769]], "relaxed_in": "r²SCAN", "starting_structure": "a calculated one from the Open Quantum Materials Database"}, "ground_state": {"method": "r²SCAN", "program": "dft", "energy_above_hull_meV_per_atom": 0}, "notes_on_the_results": {"notes": ["By their coarse meshes of k-points, the list's energies can be several meV off.", "The magnetic order is undecided, since the lowest states are too close to rank with confidence. One of them has opposed spins and no net moment, and the values are for another.", "This is the lowest state found from five collinear starts. The list's distances and energies, per Gd, are from rougher runs with fewer k-points, on the structure relaxed from parallel spins. With the full k-points, and relaxed only where that promised a gain, the best other state lies 0.9 meV per Gd higher. The list leaves out further states, from +7.8 up."]}}